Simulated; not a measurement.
{"material": "amorphous SiO₂/largely crystalline HfO₂ with an oxide layer of 75% Na and 25% Tb", "family": "dipole layers between amorphous silica and largely crystalline hafnia", "design": {"dopant": "Na", "codopant": "Tb", "share": 25}, "added_cations_1e14_per_cm2": {"Na": 5.44, "Tb": 1.81}, "method": "Learned potentials made this structure. NEP89 quenched the two films, and PET-MAD relaxed them, and then, with every mass set to 25 u, melted the middle of the stack at 5000 K, held it at 3200 K for 4.5 ps, cooled it to 1400 K in 9 ps and then to 100 K, and relaxed it. r²SCAN in our DFT code at 500 eV (PAW, Γ point, dipole correction) then relaxed it for up to 12 steps, towards 0.12 eV/Å. Atoms tagged 0 stayed where the potentials put them, and those tagged 2 moved as one body. The undoped stacks' and crystalline oxides' values were calculated beforehand in our DFT code, with the same PAW files. A threshold shift is the vacuum step of a blank, which is the same stack with a layer of HfO₂, less this stack's. The learned potential is poor for open 4f shells, so it melted Y in place of Tb, and only the DFT relaxation tells the two apart. There Tb is trivalent, with its 4f electrons held in the core, so their levels are left out of the gap.", "check_against_measurements": "This method missed its check: for six elements, differences between mean shifts were 0.32 V off, where 0.25 was allowed and predicting no change gives 0.44. That supports a large change's direction, and not its size. The other quantities are unchecked. No measured shift was compared for Na. No measured shift was compared for Tb.", "limits": "There is no silicon channel, gate metal or fixed charge, and the layer was put at the interface by hand. The potentials have no explicit long-range electrostatics. PET-MAD's energies favour large dipoles more than r²SCAN's do, so it probably exaggerates differences between layers. The slab's free faces can set its gap. The melt's height is fixed by an assumed volume for each oxide, which the added thickness mostly repeats.", "note": "This is one small glass. Its step scatters from glass to glass by 0.6 to 1.2 V, depending on the layer, so only the mean of many is a prediction. A state's shares are as our DFT code divides it among the atoms, and another division would give other shares.", "caution": "Some of these results are doubtful; see the notes after them.", "zero_of_the_shifts": "The blank only adds HfO₂ to HfO₂, which should shift nothing, yet its vacuum step lies 0.26 ± 0.05 V from that of the stack with no layer, for an unknown cause. So the zero of these shifts is unsure by about that much, and those from the blank were mostly more negative than the measured ones.", "threshold_shift_of_all_cells_V": {"mean": -1.317, "standard_error": 0.083, "cells": 126, "mean_from_the_stack_with_no_layer": -1.059}, "r2SCAN": {"vacuum_step_hafnia_less_silica_eV": -0.988, "slab_gap_eV": 4.515, "highest_filled_state_shares": {"Si": 0.02, "O": 0.95, "Hf": 0.03, "Tb": 0.0, "Na": 0.0}, "lowest_empty_state_shares": {"Si": 0.01, "O": 0.45, "Hf": 0.47, "Tb": 0.01, "Na": 0.05}, "threshold_shift_V": -0.796, "largest_force_left_eV_per_angstrom": 0.109, "dopants": {"Na": {"effective_coordination_number": 3.9, "oxygen_bond_angstrom": 2.377, "share_of_its_oxygens_on_Si": 0.64, "share_of_its_oxygens_on_Hf": 0.45}, "Tb": {"effective_coordination_number": 4.52, "oxygen_bond_angstrom": 2.208, "share_of_its_oxygens_on_Si": 0.62, "share_of_its_oxygens_on_Hf": 0.38}}, "Si_O_Si_bridges": 43, "oxygens_on_one_Si": 10, "O_O_bonds": 0}, "structure_from_the_learned_potentials": {"cell_angstrom": [10.5, 10.5, 28.0], "elements": "Si Si Si O O Si O Si O O O O O Si O Si O Si O O O Si O O Si O O O O O Si Si Si O Si Si O Si O O O O Si O Si O O O O O Si Si O O O Si Si O O O Si O O Si O O O O O O O O O O Hf O Hf Hf Hf O O Hf O O O O O O Hf Hf O Hf Hf O O Hf Hf O O Hf Hf Hf O O O Hf O Hf O Hf Hf O O O O O Hf O O Hf O O O O O O O O O O Hf O O O O O Hf O O Hf O O O Hf Tb Na O O Na Na Na O Tb O O Na O Na", "tags": "01111111100001010101110111110010001100111110011111000000000100001001011121112222112112211221212212122121211122121112112211112121121122212122222111111111111111", "positions_angstrom": [[6.223, 4.49, 6.499], [6.162, 4.371, 9.562], [8.365, 2.57, 10.771], [4.272, 2.857, 12.272], [6.346, 8.953, 13.302], [1.237, 5.443, 10.887], [0.714, 5.111, 9.37], [8.997, 8.316, 11.975], [0.113, 5.421, 12.025], [4.187, 0.811, 5.848], [7.568, 8.087, 5.95], [6.368, 3.982, 8.027], [7.666, 4.291, 5.751], [4.726, 6.993, 12.545], [9.73, 7.758, 7.431], [4.592, 1.293, 11.95], [4.166, 2.169, 8.042], [9.886, 1.271, 15.626], [9.373, 4.705, 7.685], [8.815, 2.506, 12.267], [3.616, 0.329, 12.796], [2.696, 9.449, 12.628], [4.89, 8.663, 6.303], [1.404, 9.493, 13.51], [6.83, 9.939, 12.186], [6.803, 5.825, 9.724], [8.007, 7.576, 10.872], [4.423, 1.028, 10.37], [3.679, 10.112, 8.142], [10.27, 10.38, 7.159], [7.338, 10.434, 9.336], [9.988, 9.17, 8.172], [6.169, 7.696, 6.759], [6.127, 0.39, 8.324], [6.585, 7.423, 10.011], [3.823, 4.213, 11.448], [9.416, 6.224, 5.401], [9.2, 7.764, 5.896], [9.534, 3.29, 9.889], [3.978, 5.556, 12.295], [3.585, 8.098, 12.962], [10.374, 8.483, 11.138], [1.287, 8.45, 10.327], [8.571, 9.499, 8.85], [10.389, 3.931, 8.698], [6.535, 9.6, 10.538], [8.056, 1.194, 9.986], [7.011, 3.463, 10.585], [1.858, 6.936, 10.553], [8.675, 0.207, 15.317], [9.216, 4.729, 6.055], [3.746, 9.859, 6.522], [6.428, 7.874, 8.382], [5.076, 3.48, 5.893], [2.205, 9.547, 5.981], [0.645, 10.102, 5.825], [0.906, 2.618, 6.156], [0.977, 9.071, 8.793], [0.717, 1.18, 5.353], [4.632, 4.299, 10.05], [3.995, 2.358, 6.422], [5.842, 6.102, 6.46], [2.51, 2.918, 6.03], [4.596, 0.791, 8.805], [2.244, 4.176, 11.155], [0.59, 2.769, 7.776], [10.373, 3.712, 5.479], [2.344, 9.453, 11.013], [10.183, 8.895, 5.13], [8.484, 9.895, 12.176], [6.149, 0.941, 12.372], [5.533, 6.574, 13.871], [9.926, 4.849, 21.048], [6.408, 3.883, 17.171], [8.181, 5.092, 17.346], [9.99, 6.522, 17.218], [1.177, 0.714, 21.34], [6.426, 8.623, 22.437], [2.922, 3.376, 22.44], [6.426, 10.097, 21.048], [4.715, 6.232, 19.193], [9.912, 2.628, 18.807], [6.425, 2.124, 20.855], [3.058, 6.344, 17.166], [3.023, 9.075, 17.098], [4.674, 2.08, 22.813], [1.175, 2.085, 22.813], [4.695, 0.977, 19.223], [6.467, 2.442, 18.737], [9.925, 3.378, 22.44], [2.927, 10.099, 21.054], [9.984, 7.763, 18.732], [6.422, 3.375, 22.439], [6.335, 6.422, 17.062], [1.176, 7.333, 22.813], [9.928, 8.627, 22.442], [4.742, 10.269, 17.599], [2.926, 2.127, 20.854], [3.12, 1.088, 17.213], [4.675, 0.713, 21.339], [4.673, 5.961, 21.333], [8.119, 10.321, 17.47], [6.428, 7.373, 20.851], [4.75, 8.776, 18.956], [8.171, 2.08, 22.811], [1.184, 5.107, 17.328], [10.016, 9.323, 17.272], [2.952, 2.455, 18.725], [8.176, 7.33, 22.806], [1.175, 5.966, 21.337], [6.476, 7.645, 18.685], [1.171, 4.527, 22.866], [6.369, 1.063, 17.228], [1.234, 3.572, 18.866], [1.248, 6.274, 19.145], [4.674, 4.521, 22.861], [4.702, 4.979, 17.595], [9.522, 1.471, 17.22], [9.931, 2.129, 20.856], [2.926, 8.625, 22.44], [3.045, 3.82, 17.103], [8.259, 5.485, 15.307], [0.871, 0.622, 15.701], [9.918, 4.005, 17.217], [8.174, 4.522, 22.862], [8.151, 3.592, 18.972], [9.928, 10.099, 21.053], [8.12, 6.272, 19.104], [1.171, 5.163, 15.3], [6.424, 4.846, 21.048], [1.392, 10.264, 17.513], [8.119, 0.994, 19.203], [4.677, 7.328, 22.806], [2.924, 7.376, 20.853], [9.936, 7.379, 20.854], [4.693, 3.537, 19.041], [8.174, 5.961, 21.335], [1.174, 1.034, 19.09], [2.922, 4.849, 21.051], [8.175, 0.711, 21.34], [4.678, 9.77, 22.864], [8.174, 9.771, 22.865], [1.178, 9.775, 22.87], [2.963, 7.627, 18.722], [9.973, 4.736, 14.131], [2.333, 2.431, 15.341], [1.286, 8.784, 18.972], [9.912, 2.564, 14.697], [2.803, 7.102, 15.005], [7.543, 1.961, 14.044], [8.841, 5.494, 10.621], [8.15, 8.803, 18.88], [7.118, 7.428, 14.874], [8.973, 7.585, 13.406], [5.352, 7.4, 11.084], [10.305, 8.897, 14.882], [6.465, 9.049, 16.932], [10.356, 0.801, 12.672]]}, "structure_after_r2SCAN": {"cell_angstrom": [10.5, 10.5, 28.0], "elements": "Si Si Si O O Si O Si O O O O O Si O Si O Si O O O Si O O Si O O O O O Si Si Si O Si Si O Si O O O O Si O Si O O O O O Si Si O O O Si Si O O O Si O O Si O O O O O O O O O O Hf O Hf Hf Hf O O Hf O O O O O O Hf Hf O Hf Hf O O Hf Hf O O Hf Hf Hf O O O Hf O Hf O Hf Hf O O O O O Hf O O Hf O O O O O O O O O O Hf O O O O O Hf O O Hf O O O Hf Tb Na O O Na Na Na O Tb O O Na O Na", "tags": "01111111100001010101110111110010001100111110011111000000000100001001011121112222112112211221212212122121211122121112112211112121121122212122222111111111111111", "positions_angstrom": [[6.223, 4.49, 6.499], [6.269, 4.384, 9.56], [8.426, 2.547, 10.717], [4.29, 2.969, 12.269], [6.539, 9.346, 13.379], [1.325, 5.552, 10.708], [0.878, 5.067, 9.226], [9.135, 8.484, 11.836], [0.213, 5.665, 11.845], [4.187, 0.811, 5.848], [7.568, 8.087, 5.95], [6.368, 3.982, 8.027], [7.666, 4.291, 5.751], [4.979, 7.036, 12.452], [9.73, 7.758, 7.431], [4.698, 1.428, 11.916], [4.166, 2.169, 8.042], [10.638, 2.018, 15.252], [9.373, 4.705, 7.685], [8.846, 2.338, 12.196], [3.789, 0.409, 12.758], [2.943, 9.51, 12.561], [4.89, 8.663, 6.303], [1.749, 9.432, 13.575], [6.983, 10.218, 12.158], [7.053, 5.781, 9.697], [8.126, 7.667, 10.815], [4.458, 1.135, 10.352], [3.679, 10.112, 8.142], [10.27, 10.38, 7.159], [7.372, 10.5, 9.307], [9.988, 9.17, 8.172], [6.169, 7.696, 6.759], [6.127, 0.39, 8.324], [6.754, 7.359, 9.928], [3.917, 4.345, 11.445], [9.416, 6.224, 5.401], [9.2, 7.764, 5.896], [9.584, 3.421, 9.971], [4.172, 5.621, 12.367], [3.93, 8.218, 12.846], [10.544, 8.644, 11.107], [1.424, 8.529, 10.279], [8.571, 9.499, 8.85], [10.389, 3.931, 8.698], [6.592, 9.818, 10.586], [8.177, 1.309, 9.724], [7.051, 3.442, 10.603], [1.996, 7.015, 10.385], [9.479, 0.881, 14.972], [9.216, 4.729, 6.055], [3.746, 9.859, 6.522], [6.428, 7.874, 8.382], [5.076, 3.48, 5.893], [2.205, 9.547, 5.981], [0.645, 10.102, 5.825], [0.906, 2.618, 6.156], [0.977, 9.071, 8.793], [0.717, 1.18, 5.353], [4.741, 4.442, 10.06], [3.995, 2.358, 6.422], [5.842, 6.102, 6.46], [2.51, 2.918, 6.03], [4.596, 0.791, 8.805], [2.349, 4.356, 11.151], [0.59, 2.769, 7.776], [10.373, 3.712, 5.479], [2.501, 9.51, 10.974], [10.183, 8.895, 5.13], [8.621, 10.046, 12.024], [6.271, 1.205, 12.319], [6.048, 6.703, 13.597], [10.713, 5.652, 20.715], [7.142, 4.612, 16.914], [8.91, 5.79, 17.153], [10.767, 7.344, 16.837], [1.964, 1.517, 21.008], [7.213, 9.425, 22.105], [3.709, 4.179, 22.108], [7.213, 10.899, 20.716], [5.473, 7.023, 18.898], [10.696, 3.359, 18.46], [7.212, 2.927, 20.523], [3.815, 7.094, 16.899], [3.816, 9.821, 16.739], [5.461, 2.882, 22.48], [1.962, 2.887, 22.48], [5.507, 1.749, 18.868], [7.22, 3.17, 18.404], [10.712, 4.181, 22.108], [3.714, 10.902, 20.722], [10.782, 8.551, 18.398], [7.209, 4.178, 22.107], [7.029, 7.139, 16.846], [1.962, 8.135, 22.481], [10.716, 9.43, 22.109], [5.523, 11.02, 17.245], [3.713, 2.929, 20.522], [3.918, 1.844, 16.868], [5.462, 1.515, 21.007], [5.46, 6.764, 21.001], [8.903, 11.067, 17.131], [7.216, 8.176, 20.518], [5.517, 9.572, 18.643], [8.958, 2.882, 22.479], [1.978, 5.851, 17.071], [10.803, 10.114, 16.963], [3.717, 3.203, 18.388], [8.963, 8.132, 22.474], [1.962, 6.768, 21.005], [7.245, 8.44, 18.399], [1.958, 5.329, 22.534], [7.151, 1.824, 16.826], [2.006, 4.337, 18.576], [1.992, 7.076, 18.826], [5.461, 5.323, 22.529], [5.439, 5.723, 17.334], [10.244, 2.254, 16.837], [10.718, 2.931, 20.524], [3.713, 9.428, 22.107], [3.799, 4.566, 16.803], [8.816, 6.038, 15.169], [1.661, 1.467, 15.339], [10.684, 4.789, 16.931], [8.961, 5.325, 22.53], [8.92, 4.321, 18.686], [10.715, 10.902, 20.721], [8.911, 7.065, 18.805], [1.96, 5.884, 15.066], [7.212, 5.649, 20.715], [2.194, 11.04, 17.11], [8.897, 1.754, 18.853], [5.464, 8.13, 22.474], [3.711, 8.179, 20.521], [10.723, 8.181, 20.522], [5.442, 4.296, 18.761], [8.961, 6.764, 21.003], [1.942, 1.811, 18.708], [3.709, 5.651, 20.719], [8.962, 1.514, 21.008], [5.464, 10.572, 22.532], [8.961, 10.574, 22.533], [1.965, 10.577, 22.538], [3.746, 8.424, 18.406], [10.617, 5.482, 14.087], [3.088, 3.341, 14.888], [2.085, 9.586, 18.616], [10.556, 3.305, 14.323], [3.108, 7.923, 14.929], [7.851, 2.368, 14.157], [8.627, 5.34, 11.281], [8.939, 9.578, 18.555], [7.46, 7.816, 14.697], [9.246, 7.819, 13.286], [5.5, 7.404, 10.946], [10.628, 9.035, 14.918], [7.232, 9.782, 16.65], [10.46, 0.813, 12.641]]}, "notes_on_the_results": {"known_limit": "Where our DFT code holds a lanthanide's 4f shell in the core, it uses pslibrary's PAW files with an added f projector. That projector was set by agreement with VASP, so a repeat in VASP isn't wholly independent. "}, "run_times": ["melt and quench of 2 cells with the learned potential PET-MAD, 64 runs (158 atoms): 2,491 to 6,196 s each on 4 vCPUs (AMD EPYC, Intel Xeon).", "r²SCAN relaxation in our DFT code, 127 runs (158 atoms): 100 to 1,220 s each on 16 vCPUs (AMD EPYC, Intel Xeon).", "HSE06 single point in our DFT code, 4 runs (158 atoms): 748 to 918 s each on 16 vCPUs (Intel Xeon)."]}